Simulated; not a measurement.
{"formula": "PbBiO(AsO4)", "space_group": "C2/m", "property": "elastic stiffness", "method": {"name": "r²SCAN, from the stresses under small strains with the atoms relaxed, at 0 K", "program": "dft", "known_error": "In our tests of r²SCAN on semiconductors and insulators without moments, the bulk modulus was typically 6% from the measured one (167 crystals), and the shear modulus 4%, mostly too high (57)."}, "notes": ["The values leave out spin–orbit coupling.", "The remaining notes are on the crystal's structure and ground state.", "A real form can lie above another if it is made at high pressure or temperature. DFT can also misrank two forms, as r²SCAN puts rutile above anatase, and hcp Co above bcc.", "With spin–orbit coupling a gap in r²SCAN is usually too narrow, so it needn't be nearer the real one than the gap without."], "caution": "Some of these results are doubtful; see the notes after them.", "structure": {"cell": {"a": 13.301, "b": 5.531, "c": 7.086, "beta": 112.44}, "sites": [["Pb", "4i", 0.1618, 0, 0.1241], ["Bi", "4i", 0.486, 0, 0.746], ["As", "4i", 0.1623, 0, 0.6509], ["O", "4g", 0, 0.2651, 0], ["O", "4i", 0.0863, 0, 0.3991], ["O", "4i", 0.2972, 0, 0.697], ["O", "8j", 0.1401, 0.247, 0.7729]], "relaxed_in": "r²SCAN", "starting_structure": "a calculated one from the Materials Project"}, "values": {"bulk_modulus_GPa": null, "shear_modulus_GPa": null, "young_modulus_GPa": null, "poisson_ratio": null, "elastically_stable": null, "elastic_constants_GPa": null, "density_g_per_cm3": 7.87}, "ground_state": {"method": "r²SCAN", "program": "dft", "energy_above_hull_meV_per_atom": 14, "magnetic_order": "none"}, "notes_on_the_results": {"notes": ["A strain of about 1% moves atoms by up to 0.16 Å, too far for the stresses to be taken as linear in it, so there are no reliable elastic constants. The crystal is very soft along that motion, or unstable. Atoms of the site O2, counting that element's sites in the structure's order, move furthest, one of them roughly along b, under the strain ε₂ = +1%, ε₄ = −1.5% (x along a and y in the plane of a and b).", "A linear fit to the stresses all the same gives, in GPa, C₁₁ = 161, C₁₂ = 75.1, C₁₃ = 35.8, C₂₂ = 115, C₂₃ = 27.1, C₃₃ = 105, C₄₄ = −34.1, C₅₅ = 37.5, C₆₆ = 29.4, C₁₅ = 8.9, C₂₅ = 7.8, C₃₅ = −18.2, C₄₆ = −1.6 (atoms relaxed under strains of about 1%, x along a and y in the plane of a and b). By those the crystal would be mechanically unstable. These numbers may be far off, and don't count as results.", "The remaining notes are on the crystal's structure and ground state.", "The crystal lies 14 meV per atom above another structure of this formula, one from OQMD in space group P-1.", "Without spin–orbit coupling, a wide gap in r²SCAN of an oxide of Bi is typically within about 10% of the measured edge of absorption."]}, "run_times": {"this_property": ["r²SCAN relaxation in a fixed cell for the elastic constants, 8 runs (16 atoms, 100 k-points): from 21 s (7 steps) to 43 s (8 steps) on 16 vCPUs (AMD EPYC), summing to 4.2 min."]}}